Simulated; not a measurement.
{"formula": "Ba4MgSn3O12", "space_group": "Im-3m", "property": "magnetic moments under pressure", "method": {"name": "r²SCAN, from cells of slightly less and more volume with the shape and atoms relaxed, at 0 K", "program": "dft", "known_error": "In our tests of r²SCAN on three strongly magnetic metals, the net moment's fall with pressure was within 12% of the measured one in two of them, but three times too small in YFe₂, and in 29 crystals whose d ln m/d ln V was 1 or more, another meta-GGA found no magnetic order in half, and typically differed by a factor of two in the rest."}, "notes": ["The values leave out spin–orbit coupling.", "The remaining notes are on the crystal's structure and ground state.", "r²SCAN can give a metal moments that are too large, or that the real one lacks, and can choose the wrong order."], "caution": "The crystal's structure or ground state is in some doubt; see the notes after the results.", "structure": {"cell": {"a": 8.28}, "sites": [["Ba", "8c", 0.25, 0.25, 0.25], ["Mg", "2a", 0, 0, 0], ["Sn", "6b", 0, 0.5, 0.5], ["O", "12d", 0.25, 0, 0.5], ["O", "12e", 0.2543, 0, 0]], "relaxed_in": "r²SCAN", "starting_structure": "a calculated one from the Alexandria database"}, "values": {"log_moment_slope_with_log_volume": 0.25, "hydrostatic_bulk_modulus_GPa": 131}, "ground_state": {"method": "r²SCAN", "program": "dft", "energy_above_hull_meV_per_atom": 85, "magnetic_order": "ferromagnetic"}, "notes_on_the_results": {"notes": ["With 2% less and more volume (steps of 0.02 in ln V), and the shape and atoms relaxed, in the same magnetic order, the pressure changes by +2.74 and −2.49 GPa, which is a bulk modulus of 131 GPa.", "The integral of the spin density's size, which is 0.12 μB per atom, changes by −0.50% when squeezed and by +0.51% when stretched, so d ln m/d ln V is 0.25. The net moment doesn't change.", "The remaining notes are on the crystal's structure and ground state.", "The ground state's Fermi level lies about 0.3 eV below a gap of about 2.9 eV, with 2 holes between them for every 20 atoms. The crystal's carriers and moments are those of holes in its anions' p bands. A functional without exact exchange spreads such holes too far, and so can a hybrid on the same symmetric structure. A real crystal would probably trap them, on single anions or in bonds between two, and not be a magnetic metal."]}, "run_times": {"this_property": ["r²SCAN relaxation in a fixed cell, 3 runs (20 atoms, 7×7×7 k-mesh, spin-polarised): from 8 s (1 step) to 30 s (3 steps) on 16 vCPUs, summing to 50 s."]}}